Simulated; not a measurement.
{"formula": "FeBrCl2", "space_group": "Imma", "property": "magnetic ordering temperature, exchange couplings and magnons", "method": {"name": "r²SCAN+U+rVV10 (U = 2.5 eV on Fe) fit to collinear orders' energies, with a classical Monte Carlo", "program": "The DFT code and UppASD 6.0.2", "known_error": "On oxides and fluorides with a U it was mostly too low, and came within a quarter of the measured ordering temperature for 7 of 9 in our first test but only 1 of 11 in a second, where it gave 0.1 to 2 times the measured one, and it was far too high for a ferromagnetic iodide."}, "notes": ["These values belong to the calculated collinear order, which may well not be the real one, and another order would have others.", "The couplings are from the energies of collinear orders, with the relaxed crystal held. 16 runs were made, in cells of up to 32 atoms. The k-meshes have 12 to 48 points. The order's distortion, which is averaged out of the structure, is left out of these runs too. It lowers the calculated order, so the model can understate that order's stability and its ordering temperature.", "The model leaves out anisotropy, which can hold a collinear order against a small gain.", "The Curie–Weiss temperature is much rougher than an ordering temperature, and can have the wrong sign where couplings compete.", "A coupling's neighbours are the number of such pairs that an atom of its first site has, on average.", "With the same couplings, quantum spins S would have mean-field and Curie–Weiss temperatures (S + 1)/S times as large as these classical ones.", "With a U the couplings and magnons may still be too strong. Classical spins order too low, which can hide that in the temperature.", "The remaining notes are on the crystal's structure and ground state.", "In our tests on five chlorides and bromides, the gap in r²SCAN with a U was up to 1.5 eV too narrow.", "r²SCAN+U+rVV10 can choose the wrong magnetic order, or give one to a crystal that really has none."], "caution": "Some of these results are doubtful; see the notes after them.", "structure": {"cell": {"a": 6.686, "b": 10.129, "c": 6.138}, "sites": [["Fe", "4e", 0, 0.25, 0.1548], ["Br", "4e", 0, 0.25, 0.7804], ["Cl", "8g", 0.25, 0.0935, 0.25]], "relaxed_in": "r²SCAN+U+rVV10 (U = 2.5 eV on Fe)", "starting_structure": "a calculated one from the Alexandria database"}, "values": {"neel_temperature_K": null, "mean_field_temperature_K": null, "curie_weiss_temperature_K": -104, "model_keeps_the_order": false, "magnon_bandwidth_meV": null, "mean_spins_with_what_they_induce_μB": {"Fe": 5.0}, "chief_couplings": [{"pair": "Fe–Fe", "distance_Å": 3.54, "neighbours": 2, "spins": "half opposed", "J_meV": -0.39}, {"pair": "Fe–Fe", "distance_Å": 5.41, "neighbours": 2, "spins": "parallel", "J_meV": -0.15}, {"pair": "Fe–Fe", "distance_Å": 5.99, "neighbours": 2, "spins": "half opposed", "J_meV": -5.95}, {"pair": "Fe–Fe", "distance_Å": 6.14, "neighbours": 2, "spins": "opposed", "J_meV": -0.67}, {"pair": "Fe–Fe", "distance_Å": 6.6, "neighbours": 2, "spins": "opposed", "J_meV": -0.27}, {"pair": "Fe–Fe", "distance_Å": 6.69, "neighbours": 2, "spins": "opposed", "J_meV": -4.48}, {"pair": "Fe–Fe", "distance_Å": 6.8, "neighbours": 8, "spins": "half opposed", "J_meV": -0.39}]}, "ground_state": {"method": "r²SCAN+U+rVV10", "program": "dft", "energy_above_hull_meV_per_atom": 67, "magnetic_order": "antiferromagnetic"}, "notes_on_the_results": {"notes": ["They are fitted to E = −Σ J e·e over pairs of unit vectors, so a positive J favours parallel spins. There are 7 couplings, out to 6.8 Å, which take in those of longer bonds. The fit misses the energies by 0.07 meV per spin, where those energies span 19 meV per spin.", "All of one atom's couplings add up to: Fe +10.5 meV. In such a sum each counts as positive where it favours this order. In the model, parallel spins lie 19 meV per spin above this order, with the structure held.", "Cooled in UppASD, the model ends in a spiral or canted state, 0.97 meV per spin below this order. That gain is 15.6% of the cooled state's energy. In that state the Fe–Fe pairs at 5.99 Å that are parallel in this order have a mean cosine of −0.31, and the Fe–Fe pairs at 5.99 Å that are opposed in this order have a mean cosine of −0.38.", "In a classical Monte Carlo (UppASD) the cooled state orders at 17 K, against 48 K in mean field. Since that state isn't the collinear order that was calculated, neither of its temperatures is given as a value.", "The remaining notes are on the crystal's structure and ground state.", "The crystal's relaxation moved far from the starting structure.", "The crystal's relaxation began in space group C2/c with 8 atoms in the primitive cell, and ended within 0.03 Å of the higher symmetry of space group Imma.", "In its magnetic order, a distortion strains the crystal by up to 0.3%, which is averaged out in the structure that is given."]}, "run_times": {"this_property": ["r²SCAN+U+rVV10 single point, 10 runs (spin-polarised): from 4 s (16 atoms, 24 k-points) to 23 s (32 atoms, 12 k-points) on 16 vCPUs, summing to 85 s.", "r²SCAN+U+rVV10 single point, 6 runs (spin-polarised): from 5 s (8 atoms, 48 k-points) to 10 s (16 atoms, 24 k-points) on 4 vCPUs (AMD EPYC), summing to 48 s.", "UppASD, classical Heisenberg Monte Carlo temperature scan with the model's ground state (4 spins and 40 couplings per cell, supercells of some thousands of spins): 23 s on 16 vCPUs (Intel Xeon).", "Together these used 32 vCPU-minutes."]}}